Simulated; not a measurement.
{"formula": "C6H8FeN8O2S2", "space_group": "C2/c", "property": "Bader charges", "method": {"name": "r²SCAN+rVV10, with Bader's analysis of the density", "program": "our DFT code", "known_error": "In our tests on over 100 crystals, our DFT code's and VASP's mean charges of an element differed by 0.01 e in the median, and by about 0.3 e at most, in perchlorates, where our DFT code's match a calculation with all the electrons."}, "notes": ["Sites are numbered by element in the order of the structure's list, and are given only where an element's atoms differ by 0.05 e or more.", "A Bader charge is not an oxidation state: in a salt it's usually smaller, and in an alloy it also counts how the atoms share the space.", "Our own script averages the atoms' charges, and gives any maximum of the density on a bond between two like atoms of a non-metal or metalloid to those atoms.", "The remaining notes are on the crystal's structure and ground state.", "Without a U, the gap in r²SCAN+rVV10 of a compound with moments on an open d shell can be several times too narrow.", "r²SCAN+rVV10 can choose the wrong magnetic order, or give one to a crystal that really has none."], "caution": "The crystal's structure or ground state is in some doubt; see the notes after the results.", "structure": {"cell": {"a": 19.07, "b": 5.81, "c": 11.693, "beta": 112.07}, "sites": [["Fe", "4c", 0.25, 0.25, 0], ["C", "8f", 0.0841, 0.0953, 0.8523], ["C", "8f", 0.0852, 0.2094, 0.2431], ["C", "8f", 0.129, 0.4145, 0.5466], ["O", "8f", 0.2467, 0.4607, 0.8509], ["N", "8f", 0.0387, 0.0621, 0.2723], ["N", "8f", 0.1542, 0.047, 0.8715], ["N", "8f", 0.1551, 0.1458, 0.3031], ["N", "8f", 0.1745, 0.4595, 0.0358], ["H", "8f", 0.0653, 0.3526, 0.1798], ["H", "8f", 0.0636, 0.2339, 0.8926], ["H", "8f", 0.2175, 0.0513, 0.1895], ["H", "8f", 0.225, 0.3837, 0.3377], ["S", "8f", 0.0656, 0.2434, 0.5604]], "relaxed_in": "r²SCAN+rVV10", "starting_structure": "a measured one from the Crystallography Open Database"}, "values": {"mean_charges_e": {"Fe": 1.55, "C": 0.89, "O": -1.25, "N": -1.0, "H": 0.41, "S": 0.14}, "charges_of_unlike_sites_e": {"C1": 1.1, "C2": 1.06, "C3": 0.51, "N1": -0.93, "N2": -0.81, "N3": -0.79, "N4": -1.46, "H1": 0.2, "H2": 0.19, "H3": 0.62, "H4": 0.64}, "mean_basin_volumes_Å3": {"Fe": 9.4, "C": 9.4, "O": 18.1, "N": 13.6, "H": 3.7, "S": 29.0}}, "ground_state": {"method": "r²SCAN+rVV10", "program": "our DFT code", "energy_above_hull_meV_per_atom": 295, "magnetic_order": "ferromagnetic", "kind_of_order_is_decided_in_this_method": false}, "notes_on_the_results": {"notes": ["The remaining notes are on the crystal's structure and ground state.", "The magnetic order is undecided, since the lowest states are too close to rank with confidence."]}, "run_times": {"this_property": ["Our DFT code, r²SCAN+rVV10 single point with Bader charges (54 atoms, 80 k-points, spin-polarised): 2.7 min on 16 vCPUs (AMD EPYC)."]}}